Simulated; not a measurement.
{"formula": "ZrNi4Rh", "space_group": "F-43m", "property": "magnetocrystalline anisotropy and orbital moments", "method": {"name": "r²SCAN with spin–orbit coupling, by second variation with a local stand-in for r²SCAN's exchange–correlation kernel in the spins' response", "program": "dft", "known_error": "We haven't tested its orbital moments against measurements."}, "notes": ["Orbital moments are means over a site's atoms, within atomic spheres, in second variation, and positive where parallel to the atom's spin.", "The finest k-mesh has 512 points, with 54 empty bands and a smearing of 0.1 eV."], "caution": "The crystal's structure or ground state is in some doubt; see the notes after the results.", "values": {"anisotropy_constant_MJ_per_m3": null, "spin_magnetisation_T": 0.29, "orbital_moments_μB": {"spins along a": {"Zr": -0.004, "Ni": 0.026, "Rh": 0.047}}}, "structure": {"cell": {"a": 6.712}, "sites": [["Zr", "4a", 0, 0, 0], ["Ni", "16e", 0.6235, 0.6235, 0.6235], ["Rh", "4c", 0.25, 0.25, 0.25]], "relaxed_in": "r²SCAN", "starting_structure": "a calculated one from the Alexandria database"}, "ground_state": {"method": "r²SCAN", "program": "dft", "energy_above_hull_meV_per_atom": 0, "magnetic_order": "ferromagnetic"}, "notes_on_the_results": {"notes": ["Spin–orbit coupling is added to the collinear state by second variation. In r²SCAN the spin moments within atomic spheres are Zr −0.15, Ni 0.48, Rh 0.47 μB.", "The crystal and its order are cubic, so to second order in the coupling no direction is favoured. The fourth-order constant that is left isn't calculated. In a metal it is usually some hundredths of a MJ/m³, but can be much more where an atom has a large orbital moment.", "The remaining notes are on the crystal's structure and ground state.", "DFT often gives a metal weak moments that the real one lacks, so this one's may not be real.", "The ground state leaves out spin–orbit coupling, which is strong on Rh, and can change or remove the moments, and with them the order and any gap."]}, "run_times": {"this_property": ["r²SCAN single point with force-theorem magnetic anisotropy (6 atoms, 8×8×8 k-mesh, spin-polarised): 39 s on 4 vCPUs (AMD EPYC)."]}}